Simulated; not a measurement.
{"formula": "Tb3CuSnS7", "space_group": "P6_3", "property": "point defect", "of": {"defect": "Tb on Cu's site"}, "method": {"name": "r²SCAN supercell at one k-point, searched from several starting structures in PBEsol, corrected for its size, and set against HSE06's band edges, with the 4f electrons of Tb held in the core, as many as Tb³⁺ has", "program": "VASP 6.6.1, with our DFT code for the band edges and the permittivity, and pydefect 0.10.1 for the correction", "known_error": "This sort of defect wasn't checked systematically, but donors' levels deeper than 0.1 eV were 0.4 eV from measured ones on average, and anion vacancies' 0.6 eV; any level at which the 4f shell of Tb gains or loses an electron is missing, and so is any charge that needs one; formation energies were 0.5 eV off for Schottky and Frenkel pairs, nearly all in halides, and a like calculation of neutral oxygen vacancies was 0.8 eV off."}, "notes": ["Charges from +2 to 0 were calculated, in a supercell of 48 atoms whose images lie 9.8 Å apart. There, at one mean-value k-point, away from Γ, VASP relaxed ten defect structures with PBEsol, and then, with r²SCAN, the best at each charge that the defect held. A relaxation stops, often at its first step in the second functional, once it is predicted to gain under 4 meV more in the first or 8 meV in the second, and that gain is counted. One that runs out of steps may have up to 50 meV left. The size correction (after Kumagai and Oba) uses a static permittivity of 14.5 to 15.6 by axis.", "The remaining notes are on the crystal's structure and ground state.", "Tb is calculated as trivalent, with its 4f electrons held in the core, so their moment and levels are left out. Its PAW file is pslibrary's, regenerated with an added f projector that was set by agreement with VASP.", "r²SCAN puts Cu's and Ag's filled d levels too high, so such a compound's gap is typically 0.6 to 1.1 eV too narrow, and can close.", "The ground state's values with spin–orbit coupling are our DFT code's without it, plus the changes that VASP finds in r²SCAN, since our DFT code can't add it with our PAW files that hold 4f electrons in the core."], "caution": "Some of these results are doubtful; see the notes after them.", "structure": {"cell": {"a": 9.756, "c": 6.251}, "sites": [["Tb", "6c", 0.1522, 0.3601, 0], ["Cu", "2a", 0, 0, 0.1122], ["Sn", "2b", "1/3", "2/3", 0.4342], ["S", "2b", "1/3", "2/3", 0.815], ["S", "6c", 0.0829, 0.5615, 0.2555], ["S", "6c", 0.1152, 0.2604, 0.5802]], "relaxed_in": "r²SCAN", "starting_structure": "a calculated one from the Materials Project"}, "values": {"host_band_gap_eV": 2.56, "stable_charges": null, "transition_levels": [{"charges": "+2/+1", "above_valence_band_eV": null, "below_conduction_band_eV": null}, {"charges": "+1/0", "above_valence_band_eV": null, "below_conduction_band_eV": null}], "formation_energy_with_fermi_level_at_valence_band_top_eV": {"+2": -0.36, "+1": null, "0": 3.5}, "formation_energy_with_fermi_level_in_mid_gap_eV": null, "growth_for_these_energies": {"favours_the_defect": "most", "chemical_potentials_from_elements_at_0_K_eV": {"Tb": -5.28, "Cu": -0.34}, "in_equilibrium_with": ["solid SnS₂ from the Materials Project", "solid Sn₂S₃ from the Materials Project", "solid Tb₂S₃ from the Materials Project", "solid Cu₃SnS₄ from Alexandria"]}, "unpaired_electrons_outside_4f_shells": {"+2": 0, "+1": 1, "0": 0}}, "ground_state": {"method": "r²SCAN", "program": "our DFT code", "energy_above_hull_meV_per_atom": 1, "magnetic_order_without_4f_moments": "none"}, "notes_on_the_results": {"notes": ["Aligned by the mean electrostatic potential, HSE06's valence-band top lies 0.52 eV below r²SCAN's, and its conduction-band bottom 0.17 eV above r²SCAN's, whose gap is 1.88 eV with the supercell's settings. These values leave out spin–orbit coupling, which hardly changes the ground state's gap. The 4f electrons of Tb are held in the core, so any band edge, level or trapping that they would bring is left out. Unless it is said below, a deep level stays put while those edges move, so its depth changes by that edge's shift.", "The charges' crossing (+2/0) lies 1.93 eV above the valence-band top.", "At a charge of +2, it has 6 S at 2.59 to 2.80 Å and 1 Cu at 2.83 Å, where Cu had 3 S at 2.21 Å, and lies 1.1 Å off the site, and one Cu atom has moved 0.8 Å away from the defect's site. At a charge of 0, it has 6 S at 2.60 to 2.78 Å and 1 Cu at 2.86 Å, where Cu had 3 S at 2.21 Å, and lies 1.2 Å off the site, and one Cu atom has moved 0.9 Å away from the defect's site. At a charge of +1 the defect has the localised electron. 29% of its orbital is on one Sn, with 42% in all on four S nearby. The Sn's 4 bonds to S, of 2.36 to 2.41 Å, lengthen by between 0.10 and 0.15 Å.", "These energies put the crystal 1 meV per atom above its competing phases of other formulas, which is within the functional's error, so it is taken as level with them, which narrows the chemical potentials' range or fixes them.", "The following capture's numbers are only for information, and aren't settled, since the energy of one of its two charges isn't. At a charge of +1 the defect can capture a hole from the valence-band top, which frees 1.77 eV. The atoms then move, by 2.7 amu^½ Å in mass-weighted distance, and give 0.60 eV to phonons, so the emission peaks at 1.17 eV. Of that relaxation, 0.14 eV is the correction for the cell's size, mostly for the ions' polarisation beyond it. The motion and its forces are only those within the cell. By the forces that set off that motion, the phonons' mean energy is 32 meV, and so the Huang–Rhys factor is 18. That makes the band 0.33 eV wide at half its height in the cold, and 0.44 eV at 300 K. The two states' parabolas cross 0.57 eV up, which is the classical barrier to capture without light. Any error in HSE06's gap passes into these energies.", "No run was made at a negative charge, since the search stops where PBEsol shows no level of the defect's own for more electrons, so such a state isn't ruled out.", "At a charge of +1 the electron is loosely trapped. In our tests such ones came out up to 1.1 eV deeper than in HSE06, so that charge's energy and levels aren't settled. That charge may be the lowest in mid-gap, so the energy there isn't settled.", "These numbers aren't settled, and are only for information. The charges that came out stable are +2, +1 and 0. With the Fermi level at the valence-band top, the formation energy came out at 1.41 eV at a charge of +1. A localised carrier's energy is from an orbital of the distorted cell without it, and moves with its band edge from r²SCAN to HSE06. Counted from the valence-band top, the runs put the level (+2/+1) at 1.77 eV and the level (+1/0) at 2.08 eV. In mid-gap the formation energy came out at 2.20 eV.", "With the Fermi level less than 0.18 eV above the valence-band top its energy is below zero, so it would form until it had pushed the Fermi level back.", "Only the nearest neighbours are listed, so longer bonds may be left out. HSE06 often makes so wide a gap too narrow, by a few tenths of an eV or, in the widest, by over 2 eV, so levels may lie further from one edge or both than is given, and one just inside the true gap may be missed. The edges' error also passes into the formation energies of charged states, and of those with a shallow or localised carrier."]}, "run_times": {"this_property": ["Our DFT code, r²SCAN single point (24 atoms, 36 k-points): 23 s on 4 vCPUs (AMD EPYC).", "Our DFT code, HSE06 single point with band energies (24 atoms, 36 k-points, bands at 1 k-point): 4.8 min on 16 vCPUs (AMD EPYC).", "Our DFT code, r²SCAN single point with band energies (24 atoms, 45 k-points, bands at 4 k-points): 35 s on 4 vCPUs (AMD EPYC).", "Our DFT code, r²SCAN DFPT Γ-point phonons, permittivity and Born charges with their ground state (24 atoms, 45 k-points, 288-point k-mesh for the field's response in a reduced basis): 32 min on 16 vCPUs (AMD EPYC).", "pydefect, finite-size charge corrections, 11 runs: 2 to 3 s each on 4 vCPUs, summing to 24 s.", "Its runs, timed or not, include those on the perfect crystal, and any on an element, but not those behind its hull of competing phases."]}}